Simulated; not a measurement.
{"formula": "TaI2Cl3", "space_group": "P-1", "property": "point defect", "of": {"defect": "W on Ta's site"}, "method": {"name": "r²SCAN+rVV10 supercell at one k-point, searched from several starting structures in PBEsol, corrected for its size, and set against HSE06's band edges", "program": "VASP 6.6.1, with our DFT code for the band edges and the permittivity, and pydefect 0.10.1 for the correction"}, "notes": ["Charges from +1 to −3 were calculated, in a supercell of 48 atoms whose images lie 12.0 Å apart. There, at one mean-value k-point, away from Γ, VASP relaxed 22 defect structures with PBEsol, and then, with r²SCAN+rVV10, the best at each charge that the defect held. A relaxation stops, often at its first step in the second functional, once it is predicted to gain under 4 meV more in the first or 8 meV in the second, and that gain is counted. One that runs out of steps may have up to 50 meV left. The size correction (after Kumagai and Oba) uses a static permittivity of 4.9 to 8.1 by axis.", "Where W has a partly filled d or f shell, its levels are less sure, since r²SCAN misplaces such a shell.", "Each charge's spin was chosen at a k-point that splits degenerate levels, and in PBEsol unless another came close there, so a higher one may be the true one. Only the nearest neighbours are listed, so longer bonds may be left out. HSE06 often makes so wide a gap too narrow, by a few tenths of an eV or, in the widest, by over 2 eV, so levels may lie further from one edge or both than is given, and one just inside the true gap may be missed. The edges' error also passes into the formation energies of charged states, and of those with a shallow or localised carrier.", "Spin–orbit coupling is left out, though it is strong in the 5d shell of W, so any level or spin that involves that shell is less sure.", "The remaining notes are on the crystal's structure and ground state.", "With spin–orbit coupling a gap in r²SCAN+rVV10 is usually too narrow, so it needn't be nearer the real one than the gap without."], "caution": "Some of these results are doubtful; see the notes after them.", "structure": {"cell": {"a": 6.223, "b": 6.971, "c": 10.429, "alpha": 109.41, "beta": 91.84, "gamma": 112.48}, "sites": [["Ta", "2i", 0.1092, 0.2384, 0.2195], ["I", "2i", 0.2911, 0.1741, 0.9622], ["I", "2i", 0.4962, 0.6072, 0.3456], ["Cl", "2i", 0.0983, 0.783, 0.6057], ["Cl", "2i", 0.0779, 0.5803, 0.8567], ["Cl", "2i", 0.2706, 0.0045, 0.2522]], "relaxed_in": "r²SCAN+rVV10", "starting_structure": "a calculated one from the Open Quantum Materials Database"}, "values": {"host_band_gap_eV": 2.44, "stable_charges": [1, 0, -1], "transition_levels": [{"charges": "+1/0", "above_valence_band_eV": 0.76, "below_conduction_band_eV": 1.68}, {"charges": "0/-1", "above_valence_band_eV": 2.04, "below_conduction_band_eV": 0.4}], "formation_energy_with_fermi_level_at_valence_band_top_eV": {"+1": 0.74, "0": 1.5, "-1": 3.54}, "formation_energy_with_fermi_level_in_mid_gap_eV": 1.5, "growth_for_these_energies": {"chemical_potentials_from_elements_at_0_K_eV": {"W": -0.04, "Ta": -1.59}, "in_equilibrium_with": ["the phases into which the crystal would decompose, in its place", "solid TaCl₅ from the Materials Project", "solid TaI₅ from the Materials Project", "solid WI₂ from the Materials Project", "solid TaI₂Cl₂ from the Materials Project"]}, "unpaired_electrons": {"+1": 0, "0": 1, "-1": 2}, "capture_of_a_carrier": {"charge_before": 1, "captures": "electron", "zero_phonon_line_eV": 1.68, "relaxation_energy_eV": 0.25, "mean_phonon_energy_meV": 25, "huang_rhys_factor": 9.9, "classical_barrier_to_nonradiative_capture_eV": 2.1, "emission_peak_if_radiative_eV": 1.44, "emission_width_at_300_K_eV": 0.28}}, "ground_state": {"method": "r²SCAN+rVV10", "program": "our DFT code", "energy_above_hull_meV_per_atom": 15, "magnetic_order": "none"}, "notes_on_the_results": {"notes": ["Aligned by the mean electrostatic potential, HSE06's valence-band top lies 0.35 eV below r²SCAN+rVV10's, and its conduction-band bottom 0.25 eV above r²SCAN+rVV10's, whose gap is 1.85 eV with the supercell's settings. These values leave out spin–orbit coupling, which narrows the ground state's gap by 0.23 eV. Unless it is said below, a deep level stays put while those edges move, so its depth changes by that edge's shift.", "At a charge of +1, it has 3 Cl at 2.26 to 2.29 Å and 3 I at 2.58 to 2.86 Å, where Ta had 3 Cl at 2.28 to 2.32 Å and 3 I at 2.64 to 2.94 Å. At a charge of 0, with one unpaired electron and 81% of the atoms' spin on one W, it has 3 Cl at 2.28 Å and 3 I at 2.63 to 2.87 Å, where Ta had 3 Cl at 2.28 to 2.32 Å and 3 I at 2.64 to 2.94 Å. At a charge of −1, with two unpaired electrons and 84% of the atoms' spin on one W, it has 3 Cl at 2.30 to 2.33 Å and 3 I at 2.71 to 2.88 Å, where Ta had 3 Cl at 2.28 to 2.32 Å and 3 I at 2.64 to 2.94 Å.", "By these energies the crystal can't form from Cl₂ and I₂ at 1000 K and 1 bar (−1.20 eV for Cl and −1.06 eV for I), so, of the growths that its competing phases allow, the one that needs the least of those gases is taken, whether or not it is the best. These energies put the crystal 15 meV per atom above its competing phases of other formulas, which is within the functional's error, so it is taken as level with them, which narrows the chemical potentials' range or fixes them.", "At a charge of +1 the defect can capture an electron from the conduction-band bottom, which frees 1.68 eV. The atoms then move, by 2.5 amu^½ Å in mass-weighted distance, and give 0.25 eV to phonons, so the emission peaks at 1.44 eV. Of that relaxation, 0.11 eV is the correction for the cell's size, mostly for the ions' polarisation beyond it. The motion and its forces are only those within the cell. By the forces that set off that motion, the phonons' mean energy is 25 meV, and so the Huang–Rhys factor is 9.9. That makes the band 0.18 eV wide at half its height in the cold, and 0.28 eV at 300 K. The two states' parabolas cross 2.1 eV up, which is the classical barrier to capture without light. Any error in HSE06's gap passes into these energies. Stiff modes rule the phonons' mean energy, so the Huang–Rhys factor is a lower bound. This isn't the light of a transition within W's own d or f shells, which wasn't calculated. In our tests in GaN, this method's emission peaks were 0.15 to 0.9 eV too low.", "The remaining notes are on the crystal's structure and ground state.", "The crystal's relaxation moved far from the starting structure.", "In our tests on crystals of molecules, so narrow a gap in r²SCAN+rVV10 was typically 25 to 40% narrower than HSE06's."], "on_the_method": {"known_error": "Twenty donors' levels were 0.15 eV from measured ones on average, but the seven deeper than 0.1 eV were 0.4 off and the worst 1.4; formation energies were 0.5 eV off for Schottky and Frenkel pairs, nearly all in halides, and a like calculation of neutral oxygen vacancies was 0.8 eV off."}}, "run_times": {"this_property": ["Our DFT code, r²SCAN single point (12 atoms, 24 k-points): 11 s on 4 vCPUs (Intel Xeon).", "Our DFT code, r²SCAN single point (12 atoms, 120 k-points): 15 s on 16 vCPUs (Intel Xeon).", "Our DFT code, r²SCAN single point with band energies, 2 runs (12 atoms, 24 k-points): 10 s (bands at 38 k-points) and 11 s (bands at 77 k-points) on 16 vCPUs (Intel Xeon).", "Our DFT code, r²SCAN single point with band energies, 2 runs (12 atoms): 17 s (24 k-points, bands at 15 k-points) and 36 s (60 k-points, bands at 4 k-points) on 4 vCPUs (Intel Xeon).", "Our DFT code, HSE06 single point with band energies (12 atoms, 24 k-points, bands at 3 k-points): 4.4 min on 16 vCPUs (Intel Xeon).", "Our DFT code, r²SCAN DFPT Γ-point phonons, permittivity and Born charges with their ground state (12 atoms, 48 k-points, further k-points of its own for the field's response): 78 s on 16 vCPUs (Intel Xeon).", "pydefect, finite-size charge corrections, 25 runs: 1 to 3 s each on 4 vCPUs (AMD EPYC), summing to 52 s.", "Its runs, timed or not, include those on the perfect crystal, and any on an element, but not those behind its hull of competing phases."]}}